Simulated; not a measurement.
{"formula": "TlCdZrF7", "space_group": "Cmcm", "property": "electronic permittivity and Born charges", "method": {"name": "HSE06 perturbation theory, with the ions held, on the structure from r²SCAN", "program": "dft", "known_error": "In our tests of HSE06 on 19 crystals without moments, the electronic permittivity was typically 2% from the measured one, and at worst 35% too low."}, "notes": ["The indices and the reflectance, at normal incidence, hold well below the gap and above the vibrations, and the polarisability is by Clausius and Mossotti's relation. A single permittivity is a mean over directions, and the single index and the reflectance follow from the mean electronic permittivity. The principal indices are listed lowest first, and the birefringence is their spread.", "Tensors have x along a and y in the plane of a and b, and a Born tensor is that of the atom at its site's listed position, with a row for each direction of the field. An element's sites are numbered in the structure's order.", "The values leave out spin–orbit coupling.", "The remaining notes are on the crystal's structure and ground state.", "The gap of a halide in r²SCAN is typically 25 to 35% too narrow, by our tests.", "With spin–orbit coupling a gap in r²SCAN is usually too narrow, so it needn't be nearer the real one than the gap without."], "caution": "Some of these results are doubtful; see the notes after them.", "values": {"electronic_permittivity": 2.47, "refractive_index": 1.57, "principal_refractive_indices": [1.564, 1.569, 1.581], "birefringence": 0.017, "reflectance_below_the_gap": 0.049, "electronic_polarisability_Å3_per_formula_unit": 12.6, "electronic_permittivity_tensor": [[2.45, 0, 0], [0, 2.5, 0], [0, 0, 2.46]], "born_charges_e": [{"site": "Tl", "mean": 1.6, "tensor": [[1.18, 0, 0], [0, 1.64, -0.08], [0, -0.08, 1.98]]}, {"site": "Cd", "mean": 2.59, "tensor": [[2.76, 0, 0], [0, 2.51, 0], [0, 0, 2.49]]}, {"site": "Zr", "mean": 4.77, "tensor": [[4.88, 0, 0], [0, 4.85, 0], [0, 0, 4.56]]}, {"site": "F1", "mean": -1.25, "tensor": [[-0.77, 0, 0], [0, -2.35, 0], [0, 0, -0.65]]}, {"site": "F2", "mean": -1.29, "tensor": [[-0.72, 0, 0], [0, -0.82, -0.05], [0, -0.06, -2.33]]}, {"site": "F3", "mean": -1.27, "tensor": [[-1.4, -0.19, 0], [-0.27, -1.45, 0], [0, 0, -0.94]]}, {"site": "F4", "mean": -1.29, "tensor": [[-1.91, -0.28, 0], [-0.24, -1.05, 0], [0, 0, -0.92]]}]}, "structure": {"cell": {"a": 6.835, "b": 11.073, "c": 8.512}, "sites": [["Tl", "4a", 0, 0, 0], ["Cd", "4c", 0, 0.3077, 0.25], ["Zr", "4c", 0, 0.693, 0.25], ["F", "4c", 0, 0.5094, 0.25], ["F", "8f", 0, 0.2962, 0.5132], ["F", "8g", 0.1774, 0.8493, 0.25], ["F", "8g", 0.2043, 0.1413, 0.25]], "relaxed_in": "r²SCAN", "starting_structure": "a calculated one from the Materials Project"}, "ground_state": {"method": "r²SCAN", "program": "dft", "energy_above_hull_meV_per_atom": 2, "magnetic_order": "none"}, "notes_on_the_results": {"notes": ["The structure's stability wasn't tested in HSE06. In r²SCAN a vibration at Γ is imaginary, at 43i cm⁻¹."]}, "run_times": {"this_property": ["HSE06 single point (20 atoms, 16 k-points): 23 s on 16 vCPUs (Intel Xeon).", "HSE06 DFPT permittivity and Born charges with their ground state (20 atoms, 16 k-points, further k-points of its own for the field's response): 2.1 min on 16 vCPUs (Intel Xeon).", "Together these used 40 vCPU-minutes."]}}